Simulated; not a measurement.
{"formula": "VCoRuPt", "space_group": "Pmmm", "property": "relaxed structure and formation energy", "method": {"name": "r²SCAN", "program": "dft", "known_error": "On magnetic metals in our tests, it missed measured formation enthalpies by 0.08 eV per atom and volumes by 2% on average. Its competing phases and elements may have used any of our builds. Put on one zero, their energies agreed within 0.13 meV per atom in nine of ten, but about one magnetic run in fifty ended in another state."}, "notes": ["A learned potential took the relaxation's first steps, and DFT finished it. No distortion of lower symmetry was looked for, except any that an order of spins or orbitals brings, so the crystal may be unstable against one.", "The values with spin–orbit coupling rest on a further run, with no atom moved and the spins started along c. All the others leave it out.", "The hull is built from a list of measured and predicted phases of these elements, in the same method. Most of those were relaxed by a learned potential and then loosely by DFT, which in a few left the potential's cell as it was.", "In our tests the cohesive energies of 22 transition metals missed by 0.4 eV per atom on average, and a compound carries its elements' errors in proportion.", "The states at the Fermi level are averaged over about 0.1 eV.", "Our list of phases has no other structure of this formula, so none was compared.", "r²SCAN puts the magnetic metals Cr, Fe and Co too low in energy beside many of their compounds, so one that has been made can seem unstable, most of all where that element is among its competing phases. In our tests, the formation energies of CoSb, Co₂P, Zr₂Co, HfCo₂, FeGe, FeSi and Cr₃Si lay about 0.1 to 0.2 eV per atom above measured ones, but those of Pt's alloys with Cr or Fe (CrPt₃, FePt, FePt₃ and Fe₃Pt) lay about as far below.", "The magnetic orders were compared without spin–orbit coupling, which is strong on Ru, and can change which is lowest.", "r²SCAN can give a metal moments that are too large, or that the real one lacks, and can choose the wrong order."], "values": {"formation_energy_eV_per_atom": -0.306, "energy_above_hull_meV_per_atom": 33, "cohesive_energy_eV_per_atom": 5.65, "band_gap_eV": 0.0, "states_at_fermi_level_per_eV_per_atom": 0.62, "unenhanced_sommerfeld_coefficient_mJ_per_K2_per_mol_of_atoms": 1.46, "density_g_per_cm3": 12.65, "volume_Å3_per_atom": 13.32, "magnetic_order": "ferrimagnetic", "kind_of_order_is_decided_in_this_method": true, "net_moment_μB_per_formula_unit": 1.51, "formation_energy_with_spin_orbit_eV_per_atom": -0.305, "band_gap_with_spin_orbit_eV": 0.0, "states_at_fermi_level_with_spin_orbit_per_eV_per_atom": 0.62, "dimensions_of_bonding": 3, "is_polar": false, "nearest_neighbours_Å": {"Co–Pt": 2.63, "V–Ru": 2.63}, "neighbours": {"V": "4 Ru at 2.63 Å, 4 Pt at 2.65 Å and 4 Co at 2.71 Å [cuboctahedron]", "Co": "4 Pt at 2.63 Å, 4 Ru at 2.65 Å and 4 V at 2.71 Å [cuboctahedron]", "Ru": "4 V at 2.63 Å, 4 Co at 2.65 Å and 4 Pt at 2.71 Å [cuboctahedron]", "Pt": "4 Co at 2.63 Å, 4 V at 2.65 Å and 4 Ru at 2.71 Å [cuboctahedron]"}, "shortest_distances_of_other_pairs_Å": {"V–V": 3.62, "Co–Co": 3.62, "Ru–Ru": 3.62, "Pt–Pt": 3.62}, "lowest_mixture_of_other_formulas": [{"formula": "VPt", "space_group": "Pmma", "share_of_atoms": 0.5, "formation_energy_eV_per_atom": -0.678, "structure_is_from": "the Materials Project"}, {"formula": "Co", "share_of_atoms": 0.25}, {"formula": "Ru", "share_of_atoms": 0.25}], "energy_above_that_mixture_meV_per_atom": 33}, "structure": {"cell": {"a": 3.621, "b": 3.811, "c": 3.861}, "sites": [["V", "1a", 0, 0, 0], ["Co", "1g", 0, 0.5, 0.5], ["Ru", "1f", 0.5, 0.5, 0], ["Pt", "1d", 0.5, 0, 0.5]], "relaxed_in": "r²SCAN", "before_relaxation": {"source": "a calculated one from the Alexandria database", "space_group": "Pmmm", "cell": {"a": 3.648, "b": 3.722, "c": 3.885}, "sites": [["V", "1a", 0, 0, 0], ["Co", "1g", 0, 0.5, 0.5], ["Ru", "1f", 0.5, 0.5, 0], ["Pt", "1d", 0.5, 0, 0.5]]}}, "notes_on_the_results": {"notes": ["The formation energy is relative to bcc V, ferromagnetic fcc Co (lower in r²SCAN than its usual form), hcp Ru and fcc Pt."]}, "run_times": {"relaxation_and_ground_state": ["The learned potential PET-OMat, first guess at the structure, which DFT may not use (4 atoms): 6 s on 4 vCPUs (Intel Xeon).", "r²SCAN single point (4 atoms, 180 k-points, spin-polarised): 14 s on 4 vCPUs (Intel Xeon).", "r²SCAN relaxation, 3 runs (spin-polarised): from 11 s (4 atoms, 686 k-points, 6 steps) to 20 s (4 atoms, 3,744 k-points, 5 steps) on 16 vCPUs, summing to 43 s.", "r²SCAN single point, 20 runs (light settings): from 12 s (4 atoms, 588 k-points) to 56 s (8 atoms, 320 k-points, spin-polarised) on 4 vCPUs (Intel Xeon), summing to 8.4 min.", "r²SCAN single point, 2 runs (8 atoms, spin-polarised): 19 s (7×7×7 k-mesh, light settings) and 20 s (900 k-points) on 16 vCPUs (Intel Xeon).", "r²SCAN single point with band energies (4 atoms, 3,744 k-points, bands at 615 k-points, spin-polarised): 27 s on 16 vCPUs (Intel Xeon).", "r²SCAN single point with density of states (4 atoms, 2,662 k-points, spin-polarised): 14 s on 16 vCPUs (Intel Xeon).", "r²SCAN+SOC single point with density of states (4 atoms, 2,662 k-points): 41 s on 16 vCPUs (Intel Xeon).", "Together these used 79 vCPU-minutes."]}}